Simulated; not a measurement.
{"formula": "K3Pr2SmSe6", "space_group": "C2/m", "property": "relaxed structure and formation energy", "method": {"name": "r²SCAN+rVV10", "program": "our DFT code"}, "notes": ["A learned potential took the relaxation's first steps, and DFT finished it. No distortion of lower symmetry was looked for, except any that an order of spins or orbitals brings, so the crystal may be unstable against one.", "The hull is built from a list of measured and predicted phases of these elements, in the same method. Most of those were relaxed by a learned potential and then loosely by DFT, which in a few left the potential's cell as it was.", "A label such as K1 counts that element's sites, in the structure's order.", "The formation energy is relative to bcc K, double hcp Pr, rhombohedral Sm and trigonal Se.", "Our list of phases has no other structure of this formula, so none was compared.", "Pr and Sm are calculated as trivalent, with their 4f electrons held in the core, so those moments and levels are left out. Their PAW files are pslibrary's, regenerated with an added f projector that was set by agreement with VASP.", "Holding 4f in the core leaves false steps in formation energy from one lanthanide to the next. The energy above the hull mostly cancels these steps. A frozen 4f shell overstates the lanthanides' contraction. In our r²SCAN tests against measured cells, insulators' volumes were typically 2% too large with Pr or Nd and 1 to 2% too small with Dy to Tm, against 0.5% too large with Y, La or Lu. Sm's empty 4f level may really lie below the conduction band, and narrow the gap.", "The gap in r²SCAN+rVV10 is usually too narrow, unless a real 4f level lies inside it."], "structure": {"cell": {"a": 7.476, "b": 12.949, "c": 7.97, "beta": 108.23}, "sites": [["K", "2a", 0, 0, 0], ["K", "4g", 0, 0.3324, 0], ["Pr", "4h", 0, 0.1665, 0.5], ["Sm", "2d", 0, 0.5, 0.5], ["Se", "4i", 0.2434, 0, 0.7148], ["Se", "8j", 0.2356, 0.3359, 0.7145]], "relaxed_in": "r²SCAN+rVV10", "before_relaxation": {"source": "a calculated one from the Alexandria database", "space_group": "C2/m", "cell": {"a": 7.541, "b": 13.061, "c": 8.111, "beta": 108.05}, "sites": [["K", "2a", 0, 0, 0], ["K", "4g", 0, 0.3326, 0], ["Pr", "4h", 0, 0.1666, 0.5], ["Sm", "2d", 0, 0.5, 0.5], ["Se", "4i", 0.2417, 0, 0.7111], ["Se", "8j", 0.2347, 0.3356, 0.7111]]}}, "values": {"formation_energy_eV_per_atom": -2.033, "energy_above_hull_meV_per_atom": 1, "band_gap_eV": 2.16, "gap_is_direct": false, "least_direct_gap_eV": 2.55, "density_g_per_cm3": 4.64, "volume_Å3_per_atom": 30.53, "magnetic_order_without_4f_moments": "none", "dimensions_of_bonding": 3, "is_polar": false, "nearest_neighbours_Å": {"Sm–Se": 2.94, "Pr–Se": 2.99, "K–Se": 3.28}, "neighbours": {"K1": "6 Se (4 at 3.28 and 2 at 3.33 Å) [KSe₆ octahedron, angles 81 to 99°]", "K2": "6 Se (2 at 3.28, 2 at 3.29 and 2 at 3.32 Å) [KSe₆ octahedron, angles 81 to 99°]", "Pr": "6 Se at 2.99 Å [PrSe₆ octahedron, angles 86 to 93°]", "Sm": "6 Se at 2.94 Å [SmSe₆ octahedron]", "Se1": "1 Sm at 2.94 Å, 2 Pr at 2.99 Å and 3 K (2 at 3.29 and 1 at 3.33 Å)", "Se2": "1 Sm at 2.94 Å, 2 Pr at 2.99 Å and 3 K (2 at 3.28 and 1 at 3.32 Å)"}, "lowest_mixture_of_other_formulas": [{"formula": "KPrSe2", "space_group": "R-3m", "share_of_atoms": 0.667, "formation_energy_eV_per_atom": -2.027, "structure_is_by_analogy": true}, {"formula": "KSmSe2", "space_group": "R-3m", "share_of_atoms": 0.333, "formation_energy_eV_per_atom": -2.05, "structure_is_from": "the Materials Project"}], "energy_above_that_mixture_meV_per_atom": 1}, "notes_on_the_results": {"notes": ["Through its 6 Se, Pr shares edges with 3 Pr and 3 Sm. Through its 6 Se, Sm shares edges with 6 Pr. That count leaves out K.", "No moments survive from a start with parallel spins.", "The band gap is indirect, from Γ to the zone-boundary point k = (0, 1, 0). The least direct gap lies at a point near k = (0, 0.84, 0). Here k is in the reciprocal axes of the conventional cell."], "on_the_method": {"known_error": "On compounds with a large volume per atom in our tests, it missed measured formation enthalpies by 0.06 eV per atom and volumes by 1.7% on average. Its competing phases and elements may have used any of our builds. Put on one zero, their energies agreed within 0.13 meV per atom in nine of ten, but about one magnetic run in fifty ended in another state."}}, "run_times": {"relaxation_and_ground_state": ["The learned potential PET-OMat, first guess at the structure, which DFT may not use (12 atoms): 13 s on 4 vCPUs (AMD EPYC).", "Our DFT code, r²SCAN+rVV10 single point (12 atoms, 3×3×3 k-mesh, spin-polarised): 32 s on 4 vCPUs (Intel Xeon).", "Our DFT code, r²SCAN+rVV10 single point (12 atoms, 108 k-points): 19 s on 16 vCPUs (Intel Xeon).", "Our DFT code, r²SCAN+rVV10 relaxation (12 atoms, 3×3×3 k-mesh, 5 steps): 9 s on 16 vCPUs (Intel Xeon).", "Our DFT code, r²SCAN+rVV10 single point with band energies, 3 runs (12 atoms, 3×3×3 k-mesh): from 9 s (bands at 30 k-points) to 15 s (bands at 69 k-points) on 16 vCPUs (Intel Xeon), summing to 34 s.", "Together these used 20 vCPU-minutes."]}}